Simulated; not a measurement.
{"formula": "ZnNiF5", "space_group": "P2_1/c", "property": "magnetic ground state among collinear orders", "method": {"name": "r²SCAN+U (U = 2.4 eV on Ni)", "program": "dft", "known_error": "On oxides and halides with a U in our tests, it told rightly whether a magnet has a net moment or is an antiferromagnet in 158 of 184, missed measured ordered moments by 0.3 μB on average, and gave an order to 10 of 11 that really have none. Its competing phases and elements may have used any of our builds. Put on one zero, their energies agreed within 0.13 meV per atom in nine of ten, but about one magnetic run in fifty ended in another state."}, "notes": ["The moments are spins alone, and a site's is that within a sphere whose radius is about 0.4 of its atom's shortest bond.", "A label such as F5 counts that element's sites, in the structure's order.", "In our tests on five chlorides and bromides, the gap in r²SCAN with a U was up to 1.5 eV too narrow. We have tested no fluoride, whose gap may be several eV too narrow."], "caution": "Some of these results are doubtful; see the notes after them.", "structure": {"cell": {"a": 4.878, "b": 9.35, "c": 7.449, "beta": 110.9}, "sites": [["Zn", "4e", 0.0341, 0.0141, 0.2407], ["Ni", "4e", 0.3832, 0.2428, 0.6235], ["F", "4e", 0.0663, 0.1252, 0.593], ["F", "4e", 0.1439, 0.1099, 1.007], ["F", "4e", 0.2981, 0.6452, 0.3438], ["F", "4e", 0.3402, 0.1701, 0.3615], ["F", "4e", 0.3885, 0.5986, 0.757]], "relaxed_in": "r²SCAN+U (U = 2.4 eV on Ni)", "starting_structure": "a calculated one from the Materials Project"}, "values": {"magnetic_order": "antiferromagnetic", "kind_of_order_is_decided_in_this_method": true, "net_moment_μB_per_formula_unit": 0.0, "site_moments_μB": {"Ni": [0.96, -0.96], "F5": [0.04, -0.04]}, "list_of_orders": [{"order": "the ground state's order (spins opposed in all of the Ni–Ni pairs at 3.72 Å, all at 4.88 Å and none at 5.02 Å)", "energy_meV_per_magnetic_atom": -16.7}, {"order": "spins opposed in all of the Ni–Ni pairs at 3.72 Å, all at 4.88 Å and all at 5.02 Å", "energy_meV_per_magnetic_atom": -16.6}, {"order": "spins opposed in all of the Ni–Ni pairs at 3.72 Å, none at 4.88 Å and all at 5.02 Å", "energy_meV_per_magnetic_atom": -16.0}, {"order": "spins opposed in all of the Ni–Ni pairs at 3.72 Å, none at 4.88 Å and none at 5.02 Å", "energy_meV_per_magnetic_atom": -15.2}, {"order": "parallel spins", "energy_meV_per_magnetic_atom": 0}]}, "ground_state": {"method": "r²SCAN+U", "program": "dft", "energy_above_hull_meV_per_atom": 33}, "notes_on_the_results": {"notes": ["By their coarse meshes of k-points, the list's energies can be several meV off.", "Spins are opposed in all of the Ni–Ni pairs at 3.73 Å and in all at 4.88 Å. The spins form (1 0 −2) layers 0.9 to 2.5 Å apart, two up and two down.", "This is the lowest state found from 15 collinear starts. The list's distances and energies, per Ni, are from rougher runs with fewer k-points, on the structure relaxed from parallel spins. With the two compared states relaxed and with the full k-points, this state lies 17.6 meV per Ni below parallel spins. The list leaves out further states, from −8.3 up.", "The electrons with a U may settle in several states, and this is the lowest that a search found in this cell. A run that starts from free atoms' orbitals, with high parallel spins, ends instead in another insulating state with moments of 2.2 μB. That lies 24 meV per atom above the lowest state that a search of the orbitals finds, with both on a starting guess that a learned potential had relaxed and DFT hadn't."]}}